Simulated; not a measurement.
{"formula": "La2IrSn8", "space_group": "P4/mmm", "property": "electric field gradients and quadrupole couplings", "method": {"name": "r²SCAN", "program": "dft", "known_error": "These runs use's own PAW data, which differ from the ground state's."}, "notes": ["The gradients are for atoms at rest. Vzz is the tensor's principal value of largest size. A coupling is the size of eQVzz/h, for the isotope's tabulated quadrupole moment Q (Stone, IAEA, INDC(NDS)-0833, 2021). A site's number counts its element's sites in the structure's order.", "Spin–orbit coupling is left out, which can move the gradients at and beside Ir and Sn. In our tests it moved some heavy elements' by next to nothing, and Bi's in Bi₂Se₃ by over half.", "The remaining notes are on the crystal's structure and ground state.", "r²SCAN puts grey tin, the reference for Sn, about 0.1 eV per atom too far below white tin, the metal (against the real difference in Mehl et al., arXiv:2010.07168). So a metal's formation energy can be about 0.1 eV too high for each Sn atom, as our fit to measured intermetallics also finds, with a wide scatter. That changes its energy above the hull only where elemental Sn is a competing phase."], "caution": "Some of these results are doubtful; see the notes after them.", "structure": {"cell": {"a": 4.763, "c": 12.507}, "sites": [["La", "2g", 0, 0, 0.3125], ["Ir", "1a", 0, 0, 0], ["Sn", "2e", 0, 0.5, 0.5], ["Sn", "2h", 0.5, 0.5, 0.3008], ["Sn", "4i", 0, 0.5, 0.1196]], "relaxed_in": "r²SCAN", "starting_structure": "a calculated one from the Alexandria database"}, "values": {"sites": {"La": {"Vzz_1e21_V_per_m2": 2.01, "asymmetry": 0.0, "isotope": "139La", "quadrupole_coupling_size_MHz": 10.0, "highest_NQR_line_MHz": 2.14}, "Ir": {"Vzz_1e21_V_per_m2": 4.84, "asymmetry": 0.0, "Vzz_axis": "along c", "isotope": "191Ir", "quadrupole_coupling_size_MHz": 95.5, "highest_NQR_line_MHz": 47.8}, "Sn1": {"Vzz_1e21_V_per_m2": 21.3, "asymmetry": 0.02}, "Sn2": {"Vzz_1e21_V_per_m2": 17.2, "asymmetry": 0.0}, "Sn3": {"Vzz_1e21_V_per_m2": 18.2, "asymmetry": 0.1}}}, "ground_state": {"method": "r²SCAN", "program": "dft", "energy_above_hull_meV_per_atom": 59, "magnetic_order": "none"}, "notes_on_the_results": {"notes": ["By Löwdin's projections in the DFT code, Ir's d orbitals hold 8.20 electrons, and dxy + dx²−y² − (dxz + dyz)/2 − dz² is −0.04, with z along the axis of Vzz. These counts move charge from anions to cations, so they compare only between sites with like neighbours, and to about 0.03 electron. A positive imbalance makes Vzz more positive, but uneven p orbitals, which aren't counted, often outweigh it.", "The gradient at Ir is less sure than the known error says.", "At La, Sn1, Sn2 and Sn3, a coarser mesh of k-points may change the gradient by up to a quarter, or by 0.04 × 10²¹ V/m² where it is small."]}, "run_times": {"this_property": ["r²SCAN single point with electric field gradients (11 atoms, 726 k-points): 2.0 min on 4 vCPUs (Intel Xeon).", "r²SCAN single point with electric field gradients on a coarser k-mesh as a check (11 atoms, 324 k-points): 28 s on 4 vCPUs (Intel Xeon).", "r²SCAN single point (11 atoms, 324 k-points): 31 s on 4 vCPUs (AMD EPYC).", "Together these used 12 vCPU-minutes."]}}